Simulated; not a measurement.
{"series": "Responses to fields and strains: HfO2 with n Al on cation sites, n Y on cation sites and n anion vacancies, in a cell of 32 formula units, stress-free", "what_changes": "the number n", "about": "These values are gathered from the members' own records, and the series may have further members that aren't given here. A pair of members is compared in the methods that have both. The methods disagree on it if two put it in opposite orders, each by more than any stated margin, and it's otherwise too close to tell if one is within that margin. Signs are counted likewise. A percentage is null where the mean size is within the margin. Agreement between methods doesn't show that they're right.", "quantities": [{"quantity": "the polar phase's mean static permittivity", "methods_and_checks": ["DFT, for one domain at 0 K, from structures that the learned potential PET-MAD proposed. Each functional has its own relaxations. Against measurements, the static permittivity of stress-free cells in r²SCAN+rVV10 had errors of −31 to +145% (8 values) in HfO2 and its alloys and −11 to +27% (6 values) in ZrO2 and its alloys."], "members": [{"member": "n = 0 (Hf32O64)", "r²SCAN+rVV10": 20.9, "r²SCAN": 21.6, "PBEsol": 22.3, "LDA": 21.1, "HSE06": 20.8}, {"member": "n = 1 (Hf30AlYO63)", "r²SCAN+rVV10": 21.0, "r²SCAN": 21.7, "PBEsol": 22.4, "LDA": 21.2, "HSE06": 21.0}, {"member": "n = 2 (Hf28Al2Y2O62)", "note": "In every method the polar cell lies 39 to 41% of the way from the pure phase to the tetragonal phase, so its piezoelectric constants can be far from an undistorted one's. In r²SCAN and HSE06 the polar cell would deform if it were wholly free, so its permittivity is only that of a held cell.", "r²SCAN+rVV10": 26.6, "PBEsol": 28.3, "HSE06": 25.8}]}, {"quantity": "the polar phase's e33, in C/m²", "methods_and_checks": ["DFT, for one domain at 0 K, from structures that the learned potential PET-MAD proposed. Each functional has its own relaxations. Signs are for an axis along the polarisation, as counted from the fluorite structure. This quantity wasn't checked against measurements in HfO2 or ZrO2."], "members": [{"member": "n = 0 (Hf32O64)", "r²SCAN+rVV10": -1.4, "r²SCAN": -1.27, "PBEsol": -1.34, "LDA": -1.47, "HSE06": -1.3}, {"member": "n = 1 (Hf30AlYO63)", "r²SCAN+rVV10": -1.42, "r²SCAN": -1.33, "PBEsol": -1.37, "LDA": -1.49, "HSE06": -1.36}, {"member": "n = 2 (Hf28Al2Y2O62)", "note": "In every method the polar cell lies 39 to 41% of the way from the pure phase to the tetragonal phase, so its piezoelectric constants can be far from an undistorted one's. In r²SCAN and HSE06 the polar cell would deform if it were wholly free.", "PBEsol": -0.89}]}, {"quantity": "the polar phase's d33 with its plane clamped, in pm/V", "methods_and_checks": ["DFT, for one domain at 0 K, from structures that the learned potential PET-MAD proposed. Each functional has its own relaxations. Signs are for an axis along the polarisation, as counted from the fluorite structure. This quantity wasn't checked against measurements in HfO2 or ZrO2."], "members": [{"member": "n = 0 (Hf32O64)", "r²SCAN+rVV10": -3.42, "r²SCAN": -3.1, "PBEsol": -3.42, "LDA": -3.64, "HSE06": -3.11}, {"member": "n = 1 (Hf30AlYO63)", "r²SCAN+rVV10": -3.57, "r²SCAN": -3.36, "PBEsol": -3.61, "LDA": -3.77, "HSE06": -3.42}, {"member": "n = 2 (Hf28Al2Y2O62)", "note": "In every method the polar cell lies 39 to 41% of the way from the pure phase to the tetragonal phase, so its piezoelectric constants can be far from an undistorted one's. In r²SCAN and HSE06 the polar cell would deform if it were wholly free. The polar phase's softest strain has a modulus of 12 GPa in r²SCAN+rVV10 and 1 GPa in PBEsol, so the constants d that involve it are uncertain.", "PBEsol": -13.05}]}, {"quantity": "the tetragonal phase's mean static permittivity", "methods_and_checks": ["DFT, for one domain at 0 K, from structures that the learned potential PET-MAD proposed. Each functional has its own relaxations. Against measurements, the static permittivity of stress-free cells in r²SCAN+rVV10 had errors of −31 to +145% (8 values) in HfO2 and its alloys and −11 to +27% (6 values) in ZrO2 and its alloys."], "members": [{"member": "n = 0 (Hf32O64)", "r²SCAN+rVV10": 79.6, "r²SCAN": 122.1, "PBEsol": 85.4, "LDA": 56.2, "HSE06": 81.3}, {"member": "n = 1 (Hf30AlYO63)", "note": "In every method the tetragonal cell has distorted with the cell's own period, and only 38 to 69% of the Hf and Zr that could have eight bonds keep them. That can halve its permittivity.", "r²SCAN+rVV10": 31.2, "r²SCAN": 30.8, "PBEsol": 31.5, "LDA": 37.4, "HSE06": 28.9}, {"member": "n = 2 (Hf28Al2Y2O62)", "note": "In every method the tetragonal cell has distorted with the cell's own period, and only 29 to 43% of the Hf and Zr that could have eight bonds keep them. That can halve its permittivity.", "r²SCAN+rVV10": 26.1, "PBEsol": 27.7, "LDA": 27.2, "HSE06": 25.8}], "agreement": {"margin": 0.6, "all methods": {"on_each_member's_sign": {"agree": 3, "disagree": 0}, "on_each_pair's_order": {"agree": 3, "disagree": 0}}, "PBEsol against r²SCAN+rVV10": {"on_each_member's_sign": {"agree": 3, "disagree": 0}, "on_each_pair's_order": {"agree": 3, "disagree": 0}, "mean_difference": 2.57, "mean_absolute_difference_as_percent_of_the_mean_size": 5.6, "mean_absolute_difference_in_changes_between_members_as_percent_of_their_mean_size": 10.3}, "LDA against r²SCAN+rVV10": {"on_each_member's_sign": {"agree": 3, "disagree": 0}, "on_each_pair's_order": {"agree": 3, "disagree": 0}, "mean_difference": -5.37, "mean_absolute_difference_as_percent_of_the_mean_size": 22.4, "mean_absolute_difference_in_changes_between_members_as_percent_of_their_mean_size": 55.3}, "HSE06 against r²SCAN+rVV10": {"on_each_member's_sign": {"agree": 3, "disagree": 0}, "on_each_pair's_order": {"agree": 3, "disagree": 0}, "mean_difference": -0.3, "mean_absolute_difference_as_percent_of_the_mean_size": 3.1, "mean_absolute_difference_in_changes_between_members_as_percent_of_their_mean_size": 7.5}, "r²SCAN against r²SCAN+rVV10": {"on_each_member's_sign": {"agree": 2, "disagree": 0}, "on_each_pair's_order": {"agree": 1, "disagree": 0}, "mean_difference": 21.1, "mean_absolute_difference_as_percent_of_the_mean_size": 38.7, "mean_absolute_difference_in_changes_between_members_as_percent_of_their_mean_size": 88.6}}}, {"quantity": "the monoclinic phase's mean static permittivity", "methods_and_checks": ["DFT, for one domain at 0 K, from structures that the learned potential PET-MAD proposed. Each functional has its own relaxations. Against measurements, the static permittivity of stress-free cells in r²SCAN+rVV10 had errors of −31 to +145% (8 values) in HfO2 and its alloys and −11 to +27% (6 values) in ZrO2 and its alloys."], "members": [{"member": "n = 0 (Hf32O64)", "r²SCAN+rVV10": 17.3, "r²SCAN": 17.6, "PBEsol": 18.2, "LDA": 17.5, "HSE06": 17.0}, {"member": "n = 1 (Hf30AlYO63)", "r²SCAN+rVV10": 17.3, "r²SCAN": 17.7, "PBEsol": 18.5, "LDA": 17.6, "HSE06": 17.1}, {"member": "n = 2 (Hf28Al2Y2O62)", "r²SCAN+rVV10": 16.9, "r²SCAN": 17.2, "PBEsol": 17.8, "LDA": 17.0, "HSE06": 16.7}], "agreement": {"margin": 0.2, "all methods": {"on_each_member's_sign": {"agree": 3, "disagree": 0}, "on_each_pair's_order": {"agree": 2, "disagree": 0, "too_close_to_tell": 1}}, "r²SCAN against r²SCAN+rVV10": {"on_each_member's_sign": {"agree": 3, "disagree": 0}, "on_each_pair's_order": {"agree": 2, "disagree": 0, "too_close_to_tell": 1}, "mean_difference": 0.333, "mean_absolute_difference_as_percent_of_the_mean_size": 1.9, "mean_absolute_difference_in_changes_between_members_as_percent_of_their_mean_size": 25.0}, "PBEsol against r²SCAN+rVV10": {"on_each_member's_sign": {"agree": 3, "disagree": 0}, "on_each_pair's_order": {"agree": 2, "disagree": 0, "too_close_to_tell": 1}, "mean_difference": 1.0, "mean_absolute_difference_as_percent_of_the_mean_size": 5.8, "mean_absolute_difference_in_changes_between_members_as_percent_of_their_mean_size": 75.0}, "LDA against r²SCAN+rVV10": {"on_each_member's_sign": {"agree": 3, "disagree": 0}, "on_each_pair's_order": {"agree": 2, "disagree": 0, "too_close_to_tell": 1}, "mean_difference": 0.2, "mean_absolute_difference_as_percent_of_the_mean_size": 1.2, "mean_absolute_difference_in_changes_between_members_as_percent_of_their_mean_size": 50.0}, "HSE06 against r²SCAN+rVV10": {"on_each_member's_sign": {"agree": 3, "disagree": 0}, "on_each_pair's_order": {"agree": 2, "disagree": 0, "too_close_to_tell": 1}, "mean_difference": -0.233, "mean_absolute_difference_as_percent_of_the_mean_size": 1.4, "mean_absolute_difference_in_changes_between_members_as_percent_of_their_mean_size": 25.0}}}]}